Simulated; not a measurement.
{"formula": "NdTaO4", "space_group": "C2/c", "property": "orbital make-up of the electronic states", "method": {"name": "r²SCAN, with Löwdin's projections of the states", "program": "our DFT code", "known_error": "In our tests on 61 crystals, our DFT code and VASP agreed within 0.05 eV on a centre and 1 point on a share nine times in ten, but another choice of orbitals often changes a share by 10 to 60% of itself, and typically moves a centre by 0.1 eV, or by 0.3 for an early metal's d and 0.7 for a metal's p."}, "notes": ["Our DFT code projects the states on free atoms' orbitals, made orthogonal by Löwdin's method, and our own script averages over energy, so counts and shares are approximate.", "A shell's centre is the mean energy of the middle 80% of its filled states, over all its element's atoms, and its marks are the means around their 10% and 90% points. Its count includes its share of the bonds, so a formally empty shell has one too.", "What a shell has below the lowest energy that is counted, as in the 2s bands of N, O and F, is left out, so its count can be short.", "Energies are from the valence-band top, and states are counted down to −12 eV. A shell may have gaps between its marks, so its centre is a mean and needn't be a level. Weight in a distant band can pull a mark far out, and the centre too.", "The shares of the highest filled and the lowest empty state are means over any states that are degenerate with them. Those within 0.3 eV can differ, since a flatter band nearby can outweigh that state.", "The rest of the states lies in shells that aren't named, such as most elements' outer s, or in no orbital, as between the atoms. Most metals' empty p shells aren't projected on, so their neighbours' counts and shares take in part of that weight.", "The d shell of Nd is wide enough to take in part of the neighbours' states, so its weight in the filled states can be too high.", "These states are calculated without spin–orbit coupling, which would split Ta 5d.", "The remaining notes are on the crystal's structure and ground state.", "Nd is calculated as trivalent, with its 4f electrons held in the core, so their moment and levels are left out. Its PAW file is pslibrary's, regenerated with an added f projector that was set by agreement with VASP.", "The gap in r²SCAN is usually too narrow, but the 4f levels that are left out, above all Pr's and Tb's, can really lie inside a wide gap, and make the real one narrower still.", "The ground state's values with spin–orbit coupling are our DFT code's without it, plus the changes that VASP finds in r²SCAN, since our DFT code can't add it with our PAW files that hold 4f electrons in the core."], "values": {"filled_shells": {"Nd 5d": {"electrons_per_atom": 1.1, "centre_eV": -2.74, "lower_mark_eV": -4.2, "upper_mark_eV": -1.0}, "Ta 5d": {"electrons_per_atom": 2.4, "centre_eV": -3.29, "lower_mark_eV": -4.2, "upper_mark_eV": -1.7}, "O 2p": {"electrons_per_atom": 4.9, "centre_eV": -2.02, "lower_mark_eV": -4.0, "upper_mark_eV": -0.5}}, "shares_within_0.3_eV_of_the_valence_band_top_percent": {"O 2p": 96, "Nd 5d": 1, "Ta 5d": 1, "the rest": 2}, "shares_within_0.3_eV_of_the_conduction_band_bottom_percent": {"Ta 5d": 64, "Nd 5d": 21, "O 2p": 12, "the rest": 4}, "shares_of_the_highest_filled_state_percent": {"O 2p": 98, "the rest": 2}, "shares_of_the_lowest_empty_state_percent": {"Ta 5d": 63, "Nd 5d": 29, "O 2p": 4, "the rest": 4}}, "structure": {"cell": {"a": 7.175, "b": 11.302, "c": 5.135, "beta": 130.03}, "sites": [["Nd", "4e", 0, 0.1316, 0.25], ["Ta", "4e", 0, 0.5995, 0.25], ["O", "8f", 0.15, 0.294, 0.6602], ["O", "8f", 0.2356, 0.4684, 0.1993]], "relaxed_in": "r²SCAN", "starting_structure": "a measured one from the Crystallography Open Database"}, "ground_state": {"method": "r²SCAN", "program": "our DFT code", "energy_above_hull_meV_per_atom": 0, "magnetic_order_without_4f_moments": "none"}, "run_times": {"this_property": ["Our DFT code, r²SCAN single point with density of states (12 atoms, 6×6×6 k-mesh, 12×12×12 k-mesh for the density of states): 30 s on 16 vCPUs (AMD EPYC)."]}}